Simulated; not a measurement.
{"formula": "ZrMoMn4", "space_group": "F-43m", "property": "plasma frequency and Fermi velocity", "method": {"name": "r²SCAN", "program": "The DFT code and BoltzTraP2 26.3.1", "known_error": "In our tests on 28 metals, its plasma frequencies missed the measured ones by 13% in the median and were mostly too high, most of all in the magnets Fe and FeSn, at 1.7 and 2.6 times the measured."}, "notes": ["BoltzTraP2 interpolated the bands from 455 irreducible k-points. The sums over the Fermi surface are at 300 K, without spin–orbit coupling, averaged over magnetic domains. The plasma frequency is Drude's, unscreened. All electrons are taken to have one mean free path λ, which isn't calculated. Correlations that make electrons heavier are left out.", "These are the figures of the magnetic order that is given, and can change much with that order.", "The remaining notes are on the crystal's structure and ground state.", "r²SCAN can give a metal moments that are too large, or that the real one lacks, and can choose the wrong order.", "r²SCAN's large moments on Mn made several metals' volumes over 5% too large in our tests."], "caution": "The crystal's structure or ground state is in some doubt; see the notes after the results.", "values": {"plasma_frequency_eV": 1.67, "rms_fermi_velocity_1e5_m_per_s": 1.64, "resistivity_times_mean_free_path_1e-16_ohm_m2": 31.8}, "structure": {"cell": {"a": 7.142}, "sites": [["Zr", "4a", 0, 0, 0], ["Mo", "4c", 0.25, 0.25, 0.25], ["Mn", "16e", 0.6247, 0.6247, 0.6247]], "relaxed_in": "r²SCAN", "starting_structure": "a calculated one from the Alexandria database"}, "ground_state": {"method": "r²SCAN", "program": "dft", "energy_above_hull_meV_per_atom": 90, "magnetic_order": "antiferromagnetic"}, "notes_on_the_results": {"notes": ["On their own k-mesh, these sums have 0.60 states per eV and atom at the Fermi level.", "The remaining notes are on the crystal's structure and ground state.", "In its magnetic order, a distortion strains the crystal by up to 1.1% and shifts atoms by up to 0.05 Å, which is averaged out in the structure that is given."]}, "run_times": {"this_property": ["r²SCAN single point with band energies, 5 runs (12 atoms, 500 k-points, spin-polarised): from 32 s (bands at 80 k-points) to 85 s (bands at 320 k-points) on 16 vCPUs (AMD EPYC), summing to 5.2 min.", "BoltzTraP2, band interpolation and Boltzmann transport, 3 runs (12 atoms, 16 bands): from 5 s (80 irreducible k-points) to 7 s (455 irreducible k-points) on 4 vCPUs (AMD EPYC), summing to 17 s.", "Together these used 84 vCPU-minutes."]}}